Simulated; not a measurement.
{"material": "amorphous Ta₇₅Hf₇Te₁₈ oxide", "family": "optical oxide films and glasses", "design": {"base": "Ta", "second": "Hf", "second_percent": 7, "third": "Te", "third_percent": 18, "fourth": null, "fourth_percent": 0}, "nominal_atomic_percent": {"Hf": 2.07, "O": 70.37, "Ta": 22.22, "Te": 5.33}, "method": "The learned potential PET-MAD-S 1.6 cooled 6 melts of about 99 atoms (starting temperature 4000 to 4400 K) at 88 to 98 K/ps, with its pressure corrected to DFT's, to 45% of their starting temperature, and then to 300 K in a few ps. r²SCAN+rVV10 then relaxed each glass's atoms and volume at 0 K. Springs kept the hot anions from pairing. So fast a quench leaves more disorder than a real glass has, and the composition may really crystallise or unmix. VASP then calculated the cells in r²SCAN+rVV10 at one k-point, without spin. A cell counts as relaxed if no force is over 0.15 eV/Å. A learned potential proposes how the ions follow a strain or a field, and directions in which it slides are pinned. That can leave one cell's modulus a fifth too high. The moduli are Voigt's averages, an upper bound. Neighbours are counted within 1.32 times the cation's usual distance to its three nearest anions, and their means are over the cations. The mean bond length averages each kind of bond's median. The formation energy is from the elements' crystals and molecules, whose runs had their own cutoff and k-meshes, with no correction. The electrons' responses are plain r²SCAN's. The spectrum is of independent electrons on a finer mesh, with the empty bands raised by HSE06's shift. Tauc's line is fitted where α is 30,000 to 200,000 per cm, and no gap is given where it ends well below the cells' lowest transitions. The index is at 633 nm, from ε∞ in a finite field, with that spectrum's dispersion.", "check_against_measurements": {"summary": "Against measurements on dense films and bulk glasses of oxides and oxynitrides, this method's mean error, and its root-mean-square error in a change, were: density 1% low and 5% (45 cases); Young's modulus 18% low and 21% (29 cases); index 1% high and 3% (34 cases); dielectric constant κ 3% low and 37% (76 cases); Tauc gap 13% low and 23% (31 cases, and 1 with no value). Over amorphous materials of all sorts, they were 1% high and 2% for 50 bond lengths, and 1% high and 13% for 53 coordination numbers. No formation energy or thermal conductivity was compared.", "properties": {"density": {"bar": "met", "least_change_taken_as_resolved": "12%"}, "Young's modulus": {"bar": "missed, with an error in a change of 21% (23% among films), against a bar of 11% and 64% for predicting no change", "least_change_taken_as_resolved": "26%"}, "refractive index": {"bar": "missed, with an error in a change of 4.1% among films, against a bar of 3.5% and 19% for predicting no change", "least_change_taken_as_resolved": "7%"}, "dielectric constant κ": {"bar": "missed, with an error in a change of 37% (45% among films), against a bar of 15% and 90% for predicting no change", "least_change_taken_as_resolved": "57%"}, "Tauc gap": {"bar": "missed, with an error in a change of 23%, against a bar of 9% and 39% for predicting no change", "least_change_taken_as_resolved": "26%"}, "mean bond length": {"bar": "missed, with an error in a change of 2.7% among films, against a bar of 2% and 22% for predicting no change", "least_change_taken_as_resolved": "4%"}, "mean coordination number": {"bar": "missed, with an error in a change of 13% (15% among films), against a bar of 10% and 69% for predicting no change", "least_change_taken_as_resolved": "17%"}}}, "density_g_per_cm3": {"mean": 7.419, "standard_error": 0.115, "cells": 6}, "youngs_modulus_gpa": {"mean": 89.815, "standard_error": 5.205, "cells": 6}, "refractive_index": {"mean": 2.125, "standard_error": 0.022, "cells": 4}, "static_dielectric_constant": {"mean": 18.474, "standard_error": 0.976, "cells": 4}, "tauc_gap_ev": {"mean": 4.427, "standard_error": 0.045, "cells": 4}, "mean_coordination": {"mean": 5.443, "standard_error": 0.062, "cells": 6}, "mean_bond_length_angstrom": {"mean": 1.976, "standard_error": 0.008, "cells": 6}, "formation_energy_ev_per_atom": {"mean": -2.757, "standard_error": 0.012, "cells": 6}, "reuss_lower_bound_on_youngs_modulus_gpa": 75.941, "neighbours": {"Hf": {"O": {"number": 6.5, "median_distance_angstrom": 2.112}}, "O": {"Hf": {"number": 0.187, "median_distance_angstrom": 2.112}, "Ta": {"number": 1.83, "median_distance_angstrom": 1.972}, "Te": {"number": 0.275, "median_distance_angstrom": 1.91}}, "Ta": {"O": {"number": 5.795, "median_distance_angstrom": 1.972}}, "Te": {"O": {"number": 3.594, "median_distance_angstrom": 1.91}}}, "spectrum": {"note": "Near and below the gap it includes the defect states that so fast a quench leaves.", "photon_energy_ev": [3.4, 3.9, 4.4, 4.9, 5.4, 5.9, 6.4, 6.9, 7.4], "epsilon_2": [0.0, 0.0, 0.017, 0.517, 1.974, 4.009, 5.528, 5.954, 5.649]}, "notes_on_the_results": {"remarks": ["HSE06's highest filled and lowest empty levels at Γ, which may be a defect's, lie 4.42, 4.48, 4.37, 4.64 eV apart in the cells. It puts the six levels on each side of the gap 1.02 eV further apart, on average, than r²SCAN does.", "Tauc's line is fitted to the cells' mean r²SCAN spectrum of independent electrons, raised by that much, where α is 30,000 to 200,000 cm⁻¹. α first reaches 10,000 cm⁻¹ at 4.65 eV and 100,000 cm⁻¹ at 5.15 eV.", "The cells' own indices are 2.101, 2.140, 2.178, 2.081, and those cells' mean density is 7.412 g/cm³."]}, "run_times": ["melt and quench on the learned potential PET-MAD-S 1.6 (with VASP's single points, to correct its pressure), 6 runs (98 to 101 atoms): 4,058 to 4,763 s each on 4 vCPUs (Intel Xeon).", "r²SCAN+rVV10 relaxation in VASP, 6 runs (98 to 101 atoms): 464 to 2,000 s each on 16 vCPUs (AMD EPYC, Intel Xeon).", "r²SCAN response to a field in VASP, 4 runs (98 to 101 atoms): 1,971 to 2,709 s each on 16 vCPUs (AMD EPYC, Intel Xeon).", "r²SCAN+rVV10 force constants in VASP, 4 runs (98 to 101 atoms): 632 to 792 s each on 16 vCPUs (AMD EPYC, Intel Xeon).", "r²SCAN+rVV10 elastic constants in VASP, 6 runs (98 to 101 atoms): 850 to 2,066 s each on 16 vCPUs (AMD EPYC, Intel Xeon).", "HSE06 levels in VASP, 4 runs (98 to 101 atoms): 246 to 326 s each on 16 vCPUs (AMD EPYC, Intel Xeon).", "r²SCAN optical spectrum in VASP, 4 runs (98 to 101 atoms): 810 to 1,217 s each on 16 vCPUs (AMD EPYC)."]}